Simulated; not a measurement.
{"formula": "LiUF4", "space_group": "C2/c", "property": "band gap", "method": {"name": "HSE06, without phonons or spin–orbit coupling", "program": "dft", "known_error": "We have no test on such magnets, and in our tests on four magnetic dioxides of actinides HSE06 missed the measured gap by 0.3 eV on average."}, "notes": ["Whether the gap is direct is judged in the zone of the magnetic cell, which is twice as large as the crystal's primitive cell and folds its bands.", "Spin–orbit coupling, which is left out, splits a partly filled f shell, and may change this gap markedly.", "The remaining notes are on the crystal's structure and ground state.", "The ground state's moments on uranium are the spins alone, without the orbital moments that spin–orbit coupling brings. The real moments on uranium, and their order, may be quite different, or they may vanish.", "r²SCAN+U can choose the wrong magnetic order, or give one to a crystal that really has none."], "values": {"band_gap_eV": 2.94, "gap_type": "indirect, but nearly direct", "least_direct_gap_eV": 2.95, "band_gap_with_spin_orbit_eV": null, "sizes_of_the_largest_moments_within_atomic_spheres_μB": {"U": 2.53}}, "structure": {"cell": {"a": 7.44, "b": 11.658, "c": 5.238, "beta": 133.83}, "sites": [["Li", "4e", 0, 0.1177, 0.25], ["U", "4e", 0, 0.6274, 0.25], ["F", "8f", 0.1473, 0.2036, 0.127], ["F", "8f", 0.2287, 0.4563, 0.3226]], "relaxed_in": "r²SCAN+U (U = 1 eV on uranium)", "starting_structure": "a calculated one from the Alexandria database"}, "ground_state": {"method": "r²SCAN+U", "program": "dft", "energy_above_hull_meV_per_atom": 48, "band_gap_eV": 2.17, "band_gap_with_spin_orbit_eV": 1.92, "magnetic_order": "antiferromagnetic"}, "notes_on_the_results": {"notes": ["HSE06 with spin–orbit coupling isn't set up here for magnets. The change that the coupling makes in r²SCAN+U would leave a gap of 2.70 eV, but what it does to this partly filled shell there needn't hold in HSE06."]}, "run_times": {"this_property": ["HSE06 single point with band energies, 2 runs (24 atoms, 24 k-points, bands at 6 k-points, spin-polarised): 8.7 to 12 min each on 16 vCPUs.", "PBEsol+U single point, 2 runs (24 atoms, 8 k-points, spin-polarised): 31 s to 3.1 min each on 4 vCPUs (Intel Xeon).", "PBEsol+U search for the lowest filling of the orbitals (24 atoms, 8 k-points, spin-polarised, light settings): 2.7 min on 4 vCPUs (Intel Xeon).", "Together these used 6.0 vCPU-hours."]}}